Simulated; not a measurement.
{"formula": "Y4N2SeS2", "space_group": "C2/m", "property": "band gap under pressure", "method": {"name": "r²SCAN, from cells of slightly less and more volume with the shape and atoms relaxed, at 0 K", "program": "dft", "known_error": "In our tests of r²SCAN on nine mostly stiff crystals without moments, the gap's dE/d ln V was on average 1.0 eV from the measured one and its dE/dP 7 meV per GPa, though a soft crystal's error per GPa can be many times that."}, "notes": ["The remaining notes are on the crystal's structure and ground state.", "The gap in r²SCAN is typically 20 to 30% too narrow, by our tests."], "values": {"gap_slope_with_pressure_meV_per_GPa": -44.9, "gap_slope_with_log_volume_eV": 3.54, "least_direct_gap_slope_with_log_volume_eV": 3.89, "hydrostatic_bulk_modulus_GPa": 78.9}, "structure": {"cell": {"a": 12.991, "b": 3.854, "c": 10.015, "beta": 128.26}, "sites": [["Y", "4i", 0.2411, 0, 0.3551], ["Y", "4i", 0.4378, 0, 0.1547], ["N", "4i", 0.3563, 0, 0.6364], ["Se", "2a", 0, 0, 0], ["S", "4i", 0.1746, 0, 0.7822]], "relaxed_in": "r²SCAN", "starting_structure": "a calculated one, made by putting other elements into a structure from the Materials Project or the Crystallography Open Database and relaxing it with the learned potential PET-OMat"}, "ground_state": {"method": "r²SCAN", "program": "dft", "energy_above_hull_meV_per_atom": 19, "band_gap_eV": 1.72, "magnetic_order": "none"}, "notes_on_the_results": {"notes": ["With 2% less and more volume (steps of 0.02 in ln V), and the shape and atoms relaxed, the pressure changes by +1.64 and −1.52 GPa, which is a bulk modulus of 78.9 GPa. Each 1% of volume changes a by 0.36%, b by 0.26% and c by 0.23%, and the angles too.", "The r²SCAN gap changes by −70 meV when squeezed and by +72 meV when stretched, so dE/d ln V is 3.54 eV and dE/dP is −44.9 meV per GPa.", "The least direct gap changes by −77 meV when squeezed and by +78 meV when stretched, so its dE/d ln V is 3.89 eV and its dE/dP is −49.3 meV per GPa."]}, "run_times": {"this_property": ["r²SCAN relaxation in a fixed cell, 9 runs (9 atoms, 200 k-points): from 8 s (1 step) to 20 s (5 steps) on 16 vCPUs (AMD EPYC), summing to 1.9 min.", "r²SCAN single point with band energies, 3 runs (9 atoms, 48 k-points, bands at 62 k-points): 13 to 15 s each on 4 vCPUs (AMD EPYC), summing to 41 s.", "Together these used 34 vCPU-minutes."]}}